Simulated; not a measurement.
{"material": "amorphous Ni₅₅Hf₂₅Zr₂₀", "nominal_atomic_percent": {"Hf": 25.0, "Ni": 55.0, "Zr": 20.0}, "how_its_cells_were_made": "The learned potential PET-MAD-S 1.6 cooled 6 melts of about 100 atoms (starting temperature 2100 to 2400 K) at 17 to 19 K/ps, with its pressure corrected to DFT's, to 45% of their starting temperature, and then to 300 K in a few ps. VASP, in r²SCAN at one k-point, without spin, then relaxed each glass's atoms and volume at 0 K. So fast a quench leaves more disorder than a real glass has, and the composition may really crystallise or unmix.", "cells": 6, "density": {"method": "The volume that VASP's r²SCAN gave after the learned potential's quench.", "known_error": "Against 31 measured amorphous metals it was 3% high on average, and its root-mean-square error in a change was 9%.", "g_per_cm3": 10.1}, "resistivity": {"method": "Calculated by the Kubo–Greenwood formula, in r²SCAN without spin, by our plane-wave PAW DFT code, at 500 eV on a shifted 3×3×3 mesh. The formula's delta function is broadened to a half-width of 0.1 eV at 1/e of its height. The cells' conductivities are averaged over the axes and then over the cells. The structure is VASP's relaxed one, with no thermal motion, so the temperature enters only by the Fermi function. Spin–orbit coupling, localisation beyond the cell, and a real sample's impurities, voids and surfaces are left out.", "known_error": "It narrowly missed our bar on 93 measured amorphous metals with under 40% of Mn, Fe and Co. It was about 10% low on average, and the root-mean-square error of the logarithm was 26% (32% among films), against 53% for one constant. By a split made afterwards, the 71 that are based on transition metals give 21% against 28%, with 83% of clearly different pairs in the right order, where our bar is 85%. All ten that measure over 300 µΩ cm came out at 0.4 to 0.7 of that. Only one of the 93 held nitrogen, and none was a boride or phosphide of an early transition metal.", "numerical_tests": "In tests on other cells, a 4×4×4 mesh moved seven resistivities by −2 to +7%. In PBEsol, 200 atoms moved three glasses' by about 1%, and raised a better conductor's by 19%. Our own sum on VASP's matrix elements agreed within 3% in three cells, in r²SCAN and PBEsol.", "cautions": ["Some of these results are doubtful; see the notes after them."], "at_300_k_microohm_cm": 179.0, "its_standard_error_over_the_cells": 3.0, "by_cell_microohm_cm": {"1": 185.0, "2": 181.0, "3": 187.0, "4": 180.0, "5": 169.0, "6": 171.0}, "at_other_broadenings_microohm_cm": {"0.05 eV": 185.0, "0.2 eV": 174.0, "0.4 eV": 170.0}, "notes_on_the_results": {"cautions": ["In cell 1, the program found no broadening at which the conductivity is level at 300 K.", "Among the checked alloys that were calculated at 100 to 200 µΩ cm, one constant did as well as this method (22%), so a small difference from another such alloy may not be real."]}}, "thermal_conductivity": {"method": "The electrons' part is from the same Kubo–Greenwood sums, in r²SCAN without spin, by our plane-wave PAW DFT code. The vibrations' part is by the harmonic theory of Allen and Feldman, in r²SCAN without spin, by our plane-wave PAW DFT code. That relaxed the atoms of cells 1 and 2 again, and found the force constants by perturbation theory, at 500 eV and Γ with the levels smeared by 0.2 eV. They were interpolated to 4×4×4 wavevectors, and the theory's delta function was given a standard deviation of 0.49 to 0.5 meV. The structure is frozen at every temperature. Anharmonicity and the long free paths of sound waves are left out.", "known_error": "It failed our check on 17 totals from laboratories, with a root-mean-square error of the logarithm of 44%, against 42% for a guess from one resistivity for all. Without one paper's three Fe–Sn films, whose values are indirect, those are 27 and 39%. By a split made afterwards, the seven non-magnetic ones, all bulk glasses of Zr or Pd, give 9 and 15%, but are too few to judge by. The electrons' part has the resistivity's error. In five non-magnetic glasses the vibrations' part was 0.4 to 0.8 of what the measured total leaves after the Wiedemann–Franz law. Only room temperature was compared.", "total_at_300_k_w_per_m_k": 4.63, "electrons_part_at_300_k_w_per_m_k": 4.11, "their_lorenz_number_v2_per_k2": 2.45e-08, "vibrations_part_at_300_k_w_per_m_k": 0.52, "total_by_temperature_w_per_m_k": {"100 K": 1.79, "150 K": 2.53, "200 K": 3.23, "250 K": 3.93, "300 K": 4.63, "400 K": 6.04, "500 K": 7.47, "600 K": 8.91}}, "thermopower": {"method": "The same Kubo–Greenwood sums, in r²SCAN without spin, by our plane-wave PAW DFT code.", "known_error": "It isn't converged in the mesh or the broadening, and halving or doubling that flipped its sign in about a third of 270 alloys. In three papers' nine glasses, eight of them based on Ca or Ga, its sign was right, and its root-mean-square error was 4 µV/K, against 6 for guessing zero. It didn't follow their changes with composition.", "at_300_k_microvolt_per_k": 2.4, "its_standard_error_over_the_cells": 2.0, "at_other_broadenings_microvolt_per_k": {"0.05 eV": 4.6, "0.2 eV": 1.8}}, "density_of_states": {"method": "Our sums over the same levels, in r²SCAN without spin, by our plane-wave PAW DFT code, each broadened by exp(−x²/s²) with s = 0.15 eV, and counting both spins.", "known_error": "It wasn't checked against measurements. A measured Sommerfeld coefficient is larger than the bare one, by the electrons' coupling to vibrations and spins.", "at_the_fermi_level_per_ev_and_atom": 0.75, "bare_sommerfeld_coefficient_mj_per_k2_and_mole_of_atoms": 1.8, "by_depth_below_the_fermi_level_per_ev_and_atom": {"0.5 eV": 0.82, "1 eV": 1.02, "1.5 eV": 1.96, "2 eV": 2.23, "2.5 eV": 2.32, "3 eV": 2.08, "3.5 eV": 1.4, "4 eV": 0.94, "4.5 eV": 0.53, "5 eV": 0.29, "5.5 eV": 0.22, "6 eV": 0.15, "6.5 eV": 0.1, "7 eV": 0.1, "7.5 eV": 0.05, "8 eV": 0.03}}, "thermodynamics": {"method": "Our harmonic sums over the modes of cells 1 and 2, in r²SCAN without spin, by our plane-wave PAW DFT code, at constant volume and with no part for electrons or spins.", "known_error": "They weren't checked against measurements. They leave out anharmonicity, expansion, the glass transition and the configurational entropy.", "heat_capacity_j_per_g_k": {"100 K": 0.179, "150 K": 0.218, "200 K": 0.235, "250 K": 0.244, "300 K": 0.25, "400 K": 0.255, "500 K": 0.257, "600 K": 0.259}, "vibrational_entropy_at_300_k_j_per_k_and_mole_of_atoms": 36.6, "zero_point_energy_mev_per_atom": 27.8}, "run_times": ["r²SCAN ground state and Kubo–Greenwood sums in our DFT code, 6 runs (100 atoms): 405 to 612 s each on 16 vCPUs (AMD EPYC).", "r²SCAN relaxation, perturbation theory and Allen–Feldman sums in our DFT code, 2 runs (100 atoms): 1,272 to 1,448 s each on 16 vCPUs (AMD EPYC)."]}